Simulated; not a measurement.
{"formula": "Rb4Y3NpS8", "space_group": "R-3m", "property": "refractive index and optical absorption", "method": {"name": "r²SCAN+rVV10 by independent particles, moved to HSE06's gap, without excitons, local fields, phonons or spin–orbit coupling", "program": "dft", "known_error": "We have no test on magnets, and in our tests on 54 other crystals with direct gaps over 1.2 eV, it missed the refractive index measured below the gap by 3% on average."}, "notes": ["Spin–orbit coupling, which is left out, splits a partly filled f shell, and may change the gap and this spectrum markedly.", "The onsets share the error of HSE06's gap. We have no test on such magnets, and in our tests on four magnetic dioxides of actinides HSE06 missed the measured gap by 0.3 eV on average.", "The remaining notes are on the crystal's structure and ground state.", "A partly filled 5f shell has several states in r²SCAN, and a calculation can end in one that is up to 0.1 eV per atom above the lowest, with another gap and another ranking of the magnetic orders.", "The ground state's moments on neptunium are the spins alone, without the orbital moments that spin–orbit coupling brings. The real moments on neptunium, and their order, may be quite different, or they may vanish.", "r²SCAN puts the filled 5f levels of neptunium too high and the empty ones too low, so the real gap may be much wider than r²SCAN's.", "With spin–orbit coupling a gap in r²SCAN+rVV10 is usually too narrow, so it needn't be nearer the real one than the gap without.", "r²SCAN+rVV10 can choose the wrong magnetic order, or give one to a crystal that really has none."], "caution": "Some of these results are doubtful; see the notes after them.", "structure": {"cell": {"a": 8.16, "c": 22.809}, "sites": [["Rb", "3a", 0, 0, 0], ["Rb", "9e", 0.5, 0, 0], ["Y", "9d", 0.5, 0, 0.5], ["Np", "3b", 0, 0, 0.5], ["S", "6c", 0, 0, 0.2312], ["S", "18h", 0.1637, 0.8363, 0.1018]], "relaxed_in": "r²SCAN+rVV10", "starting_structure": "a calculated one from the Alexandria database"}, "values": {"refractive_index_at_long_wavelengths": 2.18, "electronic_permittivity": 4.74, "refractive_index_at_589_nm": 2.4, "refractive_index_at_589_nm_by_polarisation": {"across c": 2.52, "along c": 2.14}, "birefringence_at_long_wavelengths": 0.168, "birefringence_at_589_nm": 0.377, "abbe_number": null, "onset_of_direct_absorption_at_1_per_μm_eV": 1.91, "onset_above_band_gap_eV": 0.05, "onset_of_direct_absorption_at_10_per_μm_eV": 4.34, "direct_absorption_at_589_nm_per_μm": 3.0, "efficiency_of_an_ideal_solar_cell_0.5_μm_thick_by_direct_absorption_percent": 23.5}, "ground_state": {"method": "r²SCAN+rVV10", "program": "dft", "energy_above_hull_meV_per_atom": 2, "magnetic_order": "ferromagnetic", "kind_of_order_is_decided_in_this_method": false}, "notes_on_the_results": {"notes": ["Every transition is moved up by 0.95 eV, which makes the least direct gap 1.86 eV, as in HSE06. That is also its band gap. The calculated cell is nearly 4 copies of a smaller one, whose bands it folds together, so the least direct gap here may be an indirect gap of that smaller cell.", "The transition across r²SCAN+rVV10's least direct gap, at Γ in this cell's folded zone, is weak: its Kane energy 2|p|²/m is 0.30 eV, as a mean over polarisations (0.45 across c and 0.00 along c). Several states lie at each end, and the Kane energy is summed over those at one end. The first transition at that point whose mean Kane energy is 1 eV or more lies 1.35 eV higher.", "Some polarisation reaches 1 per μm at 1.89 eV, and at 2.92 eV all of them do, a spread of 1.02 eV. By axis, it is first reached at 1.89 eV across c and 2.92 eV along c.", "Up to 9 eV, the mean ε₂, smoothed by 0.1 eV, has peaks of 1.2 at 2.5 eV, 0.88 at 3.3 eV, 5.2 at 5.2 eV and 6.6 at 8.4 eV.", "Light of 589 nm lies above the direct gap, so the index there is the real part of a complex one, which we haven't tested and which can change fast with the wavelength. The mean index doesn't rise from 656 nm to 486, where it is 2.39 and 2.26, so it has no Abbe number.", "Sunlight (AM1.5G) offers 18.1 mA/cm² above the band gap of 1.86 eV, of which a film 500 nm thick on a mirror, with no reflection at its front, absorbs 16.4. With only the radiative loss of a perfect absorber with that gap, a film's efficiency would be 23.5%. That is as uncertain as the absorption near the edge.", "The shift exceeds the gap that it corrects, so the strength of the absorption near the edge is uncertain. Where that absorption is strong, the index is uncertain too, even at long wavelengths. In a magnet one shift for all transitions is crude, and those within an ion's own shell, which colour many such crystals, are missing. With Np, spin–orbit coupling could lower the edge by anything from almost nothing to about 1.2 eV, and no value from this spectrum is corrected for that. If p, d or f levels of Np form a band edge, spin–orbit coupling mixes them, which can brighten a weak or forbidden transition, though not one that parity forbids, and can shrink the spread between polarisations. r²SCAN+rVV10 misplaces the f levels of Np, so the transitions from or to them are unreliable.", "The remaining notes are on the crystal's structure and ground state.", "The magnetic order is undecided, since the lowest states are too close to rank with confidence.", "The gap depends on the order: in r²SCAN+rVV10 and on the same k-points, another state, with opposed spins and no net moment, has a gap that is 0.09 eV wider."]}, "run_times": {"this_property": ["HSE06 single point with band energies, 2 runs (16 atoms, 16 k-points, bands at 2 k-points, spin-polarised): 92 s to 2.4 min each on 16 vCPUs.", "PBEsol+U single point, 3 runs (16 atoms, 9 k-points, spin-polarised): 8 s to 2.2 min each on 4 vCPUs (Intel Xeon), summing to 3.1 min.", "PBEsol+U search for the lowest filling of the orbitals (16 atoms, 9 k-points, spin-polarised, light settings): 21 s on 4 vCPUs (Intel Xeon).", "r²SCAN+rVV10 single point with independent-particle optics, 2 runs (16 atoms, 98 k-points, spin-polarised): 76 s (1 k-point for the optics, 52 empty bands) and 7.0 min (106 empty bands, k·p interpolation between the k-points) on 16 vCPUs (Intel Xeon).", "Together these used 3.5 vCPU-hours."]}}